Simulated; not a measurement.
{"formula": "HfZr2Pd4As4", "space_group": "Pm", "property": "Bader charges", "method": {"name": "r²SCAN, with Bader's analysis of the density", "program": "our DFT code", "known_error": "In our tests on over 100 crystals, our DFT code's and VASP's mean charges of an element differed by 0.01 e in the median, and by about 0.3 e at most, in perchlorates, where our DFT code's match a calculation with all the electrons."}, "notes": ["Sites are numbered by element in the order of the structure's list, and are given only where an element's atoms differ by 0.05 e or more.", "A Bader charge is not an oxidation state: in a salt it's usually smaller, and in an alloy it also counts how the atoms share the space.", "Our own script averages the atoms' charges, and gives any maximum of the density on a bond between two like atoms of a non-metal or metalloid to those atoms.", "Electrons between the atoms, as in an electride, count as an atom's unless the density has a maximum there.", "The values leave out spin–orbit coupling."], "values": {"mean_charges_e": {"Hf": 1.71, "Zr": 1.7, "Pd": -0.46, "As": -0.81}, "charges_of_unlike_sites_e": {"Zr1": 1.67, "Zr2": 1.73, "Pd1": -0.41, "Pd2": -0.38, "Pd3": -0.52, "Pd4": -0.54, "As1": -0.77, "As2": -0.61, "As3": -0.85, "As4": -1.03}, "mean_basin_volumes_Å3": {"Hf": 13.8, "Zr": 14.0, "Pd": 18.3, "As": 21.1}}, "structure": {"cell": {"a": 6.624, "b": 3.918, "c": 7.692, "beta": 90.29}, "sites": [["Hf", "1a", 0, 0, 0], ["Zr", "1a", 0.4944, 0, 0.1327], ["Zr", "1b", 0.9215, 0.5, 0.6223], ["Pd", "1a", 0.0881, 0, 0.3727], ["Pd", "1a", 0.6015, 0, 0.7507], ["Pd", "1b", 0.3051, 0.5, 0.8722], ["Pd", "1b", 0.8208, 0.5, 0.2507], ["As", "1a", 0.2048, 0, 0.6858], ["As", "1a", 0.6832, 0, 0.4371], ["As", "1b", 0.2207, 0.5, 0.1952], ["As", "1b", 0.7124, 0.5, 0.9374]], "relaxed_in": "r²SCAN", "starting_structure": "a calculated one from the Open Quantum Materials Database"}, "ground_state": {"method": "r²SCAN", "program": "our DFT code", "energy_above_hull_meV_per_atom": 0, "magnetic_order": "none"}, "run_times": {"this_property": ["Our DFT code, r²SCAN single point with Bader charges (11 atoms, 450 k-points): 32 s on 16 vCPUs (AMD EPYC)."]}}